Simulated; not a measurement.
{"material": "amorphous SiO₂/largely crystalline HfO₂ with an oxide layer of 75% Al and 25% Hg", "family": "dipole layers between amorphous silica and largely crystalline hafnia", "design": {"dopant": "Al", "codopant": "Hg", "share": 25}, "added_cations_1e14_per_cm2": {"Al": 5.44, "Hg": 1.81}, "method": "Learned potentials made this structure. NEP89 quenched the two films, and PET-MAD relaxed them, and then, with every mass set to 25 u, melted the middle of the stack at 5000 K, held it at 3200 K for 4.5 ps, cooled it to 1400 K in 9 ps and then to 100 K, and relaxed it. r²SCAN at 500 eV (PAW, Γ point, dipole correction) then relaxed it for up to 12 steps, towards 0.12 eV/Å. Atoms tagged 0 stayed where the potentials put them, and those tagged 2 moved as one body. The undoped stacks' and crystalline oxides' values were calculated beforehand in the DFT code, with the same PAW files. A threshold shift is the vacuum step of a blank, which is the same stack with a layer of HfO₂, less this stack's.", "check_against_measurements": "This method missed its check: for six elements, differences between mean shifts were 0.32 V off, where 0.25 was allowed and predicting no change gives 0.44. That supports a large change's direction, and not its size. The other quantities are unchecked. Measured with Al alone, in other stacks: +40 mV for each 10¹⁴/cm² (Suarez-Segovia et al., IEEE Electron Device Letters), and +0.12 V for 0.56 nm of its oxide (Zheng et al., IEEE Transactions on Electron Devices, 2022). No measured shift was compared for Hg.", "limits": "There is no silicon channel, gate metal or fixed charge, and the layer was put at the interface by hand. The potentials have no explicit long-range electrostatics. PET-MAD's energies favour large dipoles more than r²SCAN's do, so it probably exaggerates differences between layers. The slab's free faces can set its gap. The melt's height is fixed by an assumed volume for each oxide, which the added thickness mostly repeats.", "note": "This is one small glass. Its step scatters from glass to glass by 0.6 to 1.2 V, depending on the layer, so only the mean of many is a prediction. A state's shares are as the DFT code divides it among the atoms, and another division would give other shares.", "zero_of_the_shifts": "The blank only adds HfO₂ to HfO₂, which should shift nothing, yet its vacuum step lies 0.26 ± 0.05 V from that of the stack with no layer, for an unknown cause. So the zero of these shifts is unsure by about that much, and those from the blank were mostly more negative than the measured ones.", "threshold_shift_of_all_cells_V": {"mean": -0.363, "standard_error": 0.088, "cells": 101, "mean_from_the_stack_with_no_layer": -0.082}, "left_out_of_the_mean_because": "the gap was under 0.2 eV", "r2SCAN": {"vacuum_step_hafnia_less_silica_eV": -0.497, "slab_gap_eV": 0.052, "highest_filled_state_shares": {"O": 0.93, "Si": 0.0, "Hf": 0.04, "Al": 0.01, "Hg": 0.02}, "lowest_empty_state_shares": {"O": 0.49, "Si": 0.02, "Hf": 0.01, "Al": 0.01, "Hg": 0.48}, "threshold_shift_V": -0.05, "largest_force_left_eV_per_angstrom": 0.257, "dopants": {"Al": {"effective_coordination_number": 4.18, "oxygen_bond_angstrom": 1.792, "share_of_its_oxygens_on_Si": 0.39, "share_of_its_oxygens_on_Hf": 0.61}, "Hg": {"effective_coordination_number": 1.5, "oxygen_bond_angstrom": 2.011, "share_of_its_oxygens_on_Si": 0.67, "share_of_its_oxygens_on_Hf": 0.33}}, "Si_O_Si_bridges": 41, "oxygens_on_one_Si": 14, "O_O_bonds": 0}, "structure_from_the_learned_potentials": {"cell_angstrom": [10.5, 10.5, 29.0], "elements": "O O Si Si O O O O O Si O O O Si Si Si O O Si O Si O O Si O Si O Si O O O O O O O Si Si O Si O Si Si Si O O O Si Si O Si O O O O Si O O Si O O O O O O Si O O O O O Si O Hf O O O O Hf Hf Hf O O O O O Hf O Hf O Hf O O O O Hf Hf O O Hf O O O Hf Hf Hf O O O O Hf O O Hf O O Hf Hf O O O O O O O O Hf O Hf O O O O Hf O O O Hf Hf O Hf O O Hf O Al O Al O O Al O O O Al Al O Hg Al O Hg O O O", "tags": "0101110001010011111010110011101101100000001000010100000110111011010100112212122211112121211122221212111212221122211211221221111211121221222112121111111111111111111", "positions_angstrom": [[4.548, 9.423, 6.507], [9.857, 3.44, 9.577], [1.286, 8.733, 9.116], [0.719, 2.633, 9.948], [2.885, 0.474, 15.662], [3.323, 0.542, 10.542], [8.358, 1.677, 8.677], [8.595, 7.397, 7.97], [8.01, 4.345, 7.782], [4.444, 6.617, 10.517], [7.079, 8.586, 6.017], [0.824, 1.561, 11.159], [4.397, 6.359, 8.894], [4.321, 5.8, 7.397], [2.996, 7.6, 12.81], [2.188, 10.16, 14.43], [8.414, 8.258, 10.325], [7.548, 4.764, 12.182], [9.024, 5.342, 11.928], [0.946, 1.65, 8.659], [9.321, 7.2, 9.47], [2.76, 8.645, 8.428], [5.876, 1.454, 9.873], [0.693, 3.99, 13.633], [8.089, 6.135, 5.791], [7.242, 4.876, 6.438], [6.13, 9.564, 10.794], [4.272, 1.732, 10.011], [3.21, 8.844, 14.083], [6.336, 0.711, 5.535], [3.564, 7.809, 11.27], [3.74, 5.32, 11.184], [6.229, 2.314, 7.574], [5.835, 8.27, 15.207], [2.159, 3.76, 12.837], [0.662, 1.818, 7.048], [0.393, 9.435, 6.441], [3.767, 2.085, 8.509], [6.037, 2.273, 5.977], [2.039, 2.406, 6.472], [8.977, 3.139, 8.246], [6.831, 1.205, 8.575], [1.895, 0.326, 11.307], [0.237, 0.528, 6.142], [6.647, 10.227, 7.954], [4.456, 2.57, 5.836], [3.451, 2.866, 7.092], [6.948, 8.226, 11.091], [1.895, 8.942, 5.999], [2.933, 3.952, 11.427], [9.952, 2.892, 6.963], [6.951, 3.549, 5.465], [3.434, 4.455, 7.374], [9.718, 8.455, 5.848], [8.378, 7.651, 6.383], [4.12, 2.854, 11.168], [1.869, 3.744, 10.193], [3.227, 8.516, 6.854], [5.422, 1.099, 15.195], [10.179, 4.248, 12.325], [2.153, 0.248, 12.897], [3.613, 6.975, 6.527], [1.416, 7.462, 12.841], [6.024, 6.921, 10.724], [6.135, 9.835, 6.457], [9.161, 5.852, 10.362], [0.512, 7.299, 9.293], [7.195, 8.252, 12.684], [0.296, 9.447, 8.054], [5.799, 5.492, 6.831], [7.944, 4.975, 16.666], [1.289, 9.528, 10.528], [1.639, 0.119, 22.005], [5.474, 8.874, 21.526], [9.321, 3.583, 19.704], [0.271, 0.123, 23.478], [1.45, 7.159, 19.903], [9.476, 1.869, 23.105], [1.638, 7.119, 22.004], [9.476, 8.868, 23.108], [7.987, 9.558, 15.372], [1.804, 1.722, 18.171], [4.296, 1.809, 17.722], [9.502, 0.293, 19.346], [5.519, 7.122, 23.484], [8.127, 7.277, 18.29], [8.331, 0.119, 23.533], [5.458, 5.4, 19.345], [2.751, 1.869, 21.721], [10.428, 5.182, 19.325], [6.217, 3.548, 19.779], [4.617, 9.52, 17.496], [0.272, 7.122, 23.478], [8.331, 3.62, 23.532], [4.223, 8.868, 23.109], [6.888, 7.12, 22.01], [9.753, 7.846, 15.077], [0.224, 5.375, 21.521], [2.904, 0.09, 18.214], [7.999, 1.87, 21.722], [3.765, 4.869, 18.51], [0.145, 3.233, 17.506], [0.09, 2.056, 19.356], [1.638, 3.62, 22.004], [5.484, 8.983, 19.352], [8.33, 7.118, 23.535], [5.519, 0.121, 23.483], [8.0, 5.37, 21.721], [6.938, 1.002, 17.664], [5.694, 1.649, 19.207], [8.002, 8.869, 21.722], [5.52, 3.621, 23.484], [4.223, 5.369, 23.11], [1.33, 5.49, 17.827], [1.428, 3.698, 19.864], [4.224, 1.868, 23.111], [6.135, 10.086, 16.19], [6.762, 7.144, 19.847], [0.224, 8.874, 21.522], [5.473, 5.374, 21.527], [4.232, 0.135, 19.722], [0.271, 3.621, 23.476], [3.078, 3.62, 23.532], [4.336, 7.274, 19.34], [3.458, 7.007, 16.413], [7.792, 7.676, 14.44], [9.169, 5.661, 17.56], [6.888, 0.118, 22.01], [6.744, 0.068, 19.98], [8.226, 3.478, 16.241], [7.075, 8.993, 17.951], [3.079, 0.119, 23.533], [2.722, 6.901, 18.169], [0.224, 1.874, 21.519], [2.752, 8.87, 21.718], [1.5, 0.003, 19.907], [9.475, 5.369, 23.106], [6.887, 3.62, 22.01], [5.472, 1.875, 21.526], [2.268, 3.654, 17.622], [9.52, 8.886, 17.619], [3.078, 7.119, 23.531], [0.298, 8.899, 19.372], [2.751, 5.37, 21.72], [8.444, 0.038, 17.963], [1.836, 8.83, 17.977], [4.012, 1.848, 15.898], [4.0, 6.617, 13.587], [9.492, 0.792, 16.603], [0.198, 6.869, 13.943], [9.479, 7.156, 19.662], [3.097, 3.318, 15.909], [0.723, 9.852, 14.915], [9.779, 9.546, 15.835], [4.255, 7.557, 15.029], [0.108, 2.803, 14.573], [6.659, 0.438, 12.266], [9.758, 2.541, 16.119], [6.761, 5.508, 17.777], [7.286, 2.83, 12.705], [0.755, 5.334, 14.508], [9.218, 6.591, 12.973], [7.59, 5.979, 15.455]]}, "structure_after_r2SCAN": {"cell_angstrom": [10.5, 10.5, 29.0], "elements": "O O Si Si O O O O O Si O O O Si Si Si O O Si O Si O O Si O Si O Si O O O O O O O Si Si O Si O Si Si Si O O O Si Si O Si O O O O Si O O Si O O O O O O Si O O O O O Si O Hf O O O O Hf Hf Hf O O O O O Hf O Hf O Hf O O O O Hf Hf O O Hf O O O Hf Hf Hf O O O O Hf O O Hf O O Hf Hf O O O O O O O O Hf O Hf O O O O Hf O O O Hf Hf O Hf O O Hf O Al O Al O O Al O O O Al Al O Hg Al O Hg O O O", "tags": "0101110001010011111010110011101101100000001000010100000110111011010100112212122211112121211122221212111212221122211211221221111211121221222112121111111111111111111", "positions_angstrom": [[4.548, 9.423, 6.507], [9.885, 3.419, 9.577], [1.286, 8.733, 9.116], [0.772, 2.638, 9.94], [3.582, 0.354, 15.336], [3.418, 0.487, 10.465], [8.358, 1.677, 8.677], [8.595, 7.397, 7.97], [8.01, 4.345, 7.782], [4.584, 6.631, 10.458], [7.079, 8.586, 6.017], [0.964, 1.562, 11.152], [4.397, 6.359, 8.894], [4.321, 5.8, 7.397], [3.355, 7.482, 12.73], [2.667, 10.04, 14.277], [8.54, 8.311, 10.282], [7.689, 4.612, 12.041], [9.206, 5.207, 11.808], [0.946, 1.65, 8.659], [9.354, 7.189, 9.424], [2.76, 8.645, 8.428], [5.928, 1.444, 9.901], [0.852, 3.769, 13.478], [8.089, 6.135, 5.791], [7.242, 4.876, 6.438], [6.367, 9.702, 10.986], [4.323, 1.714, 9.97], [3.685, 8.754, 13.857], [6.336, 0.711, 5.535], [3.741, 7.841, 11.178], [3.885, 5.318, 11.123], [6.229, 2.314, 7.574], [6.371, 8.206, 15.029], [2.326, 3.717, 12.73], [0.662, 1.818, 7.048], [0.393, 9.435, 6.441], [3.767, 2.085, 8.509], [6.037, 2.273, 5.977], [2.039, 2.406, 6.472], [8.977, 3.139, 8.246], [6.831, 1.205, 8.575], [2.001, 0.296, 11.251], [0.237, 0.528, 6.142], [6.647, 10.227, 7.954], [4.456, 2.57, 5.836], [3.451, 2.866, 7.092], [7.117, 8.247, 11.068], [1.895, 8.942, 5.999], [3.052, 3.961, 11.321], [9.952, 2.892, 6.963], [6.951, 3.549, 5.465], [3.434, 4.455, 7.374], [9.718, 8.455, 5.848], [8.378, 7.651, 6.383], [4.228, 2.836, 11.133], [1.953, 3.743, 10.122], [3.227, 8.516, 6.854], [6.104, 0.966, 14.614], [10.311, 4.064, 12.183], [2.402, 0.169, 12.803], [3.613, 6.975, 6.527], [1.814, 7.188, 12.876], [6.16, 7.022, 10.574], [6.135, 9.835, 6.457], [9.17, 5.817, 10.283], [0.512, 7.299, 9.293], [7.389, 8.119, 12.627], [0.296, 9.447, 8.054], [5.799, 5.492, 6.831], [8.567, 4.808, 16.414], [1.322, 9.507, 10.537], [2.523, -0.044, 21.685], [6.358, 8.71, 21.206], [10.13, 3.365, 19.4], [1.155, -0.04, 23.158], [2.25, 7.008, 19.605], [10.36, 1.705, 22.785], [2.522, 6.956, 21.684], [10.36, 8.704, 22.788], [8.523, 9.501, 15.096], [2.718, 1.634, 17.858], [5.225, 1.415, 17.21], [10.345, 0.11, 19.16], [6.403, 6.959, 23.164], [8.911, 7.096, 18.02], [9.215, -0.045, 23.214], [6.177, 5.226, 19.07], [3.635, 1.706, 21.401], [11.183, 5.011, 19.094], [6.949, 3.374, 19.409], [5.294, 9.24, 17.26], [1.156, 6.958, 23.158], [9.215, 3.456, 23.212], [5.108, 8.704, 22.789], [7.772, 6.956, 21.69], [10.193, 7.715, 14.946], [1.108, 5.212, 21.201], [3.671, -0.09, 17.953], [8.883, 1.706, 21.402], [4.483, 4.703, 18.183], [0.87, 2.979, 17.173], [0.952, 1.855, 19.062], [2.523, 3.456, 21.684], [6.239, 8.751, 19.1], [9.214, 6.955, 23.215], [6.404, -0.042, 23.163], [8.884, 5.207, 21.401], [7.662, 0.853, 17.355], [6.462, 1.476, 18.93], [8.886, 8.705, 21.402], [6.404, 3.458, 23.164], [5.107, 5.205, 22.79], [1.992, 5.37, 17.532], [2.227, 3.554, 19.506], [5.108, 1.704, 22.791], [6.784, 9.982, 16.086], [7.543, 6.991, 19.54], [1.108, 8.71, 21.202], [6.357, 5.21, 21.207], [5.066, -0.011, 19.432], [1.155, 3.457, 23.156], [3.962, 3.457, 23.212], [5.085, 7.089, 19.071], [4.048, 6.792, 16.099], [8.254, 7.552, 14.293], [9.837, 5.447, 17.275], [7.772, -0.045, 21.691], [7.674, -0.084, 19.576], [8.774, 3.282, 16.037], [7.749, 8.797, 17.623], [3.963, -0.045, 23.213], [3.451, 6.735, 17.912], [1.108, 1.711, 21.199], [3.636, 8.706, 21.398], [2.333, -0.133, 19.578], [10.359, 5.206, 22.786], [7.771, 3.456, 21.69], [6.356, 1.711, 21.206], [2.945, 3.588, 17.282], [10.183, 8.724, 17.455], [3.962, 6.956, 23.211], [1.077, 8.736, 19.099], [3.635, 5.206, 21.4], [9.051, -0.131, 17.992], [2.576, 8.678, 17.683], [4.667, 1.716, 15.547], [4.525, 6.56, 13.334], [10.067, 0.6, 16.51], [0.52, 6.624, 13.863], [10.269, 6.96, 19.378], [3.864, 3.212, 15.587], [1.319, 9.66, 14.956], [10.285, 9.423, 15.709], [4.829, 7.455, 14.789], [0.43, 2.463, 14.313], [6.241, 0.083, 12.756], [10.269, 2.3, 15.952], [7.423, 5.372, 17.503], [7.148, 2.75, 12.54], [0.834, 5.046, 14.44], [9.516, 6.455, 12.824], [8.156, 5.792, 15.19]]}, "run_times": ["melt and quench of 2 cells with the learned potential PET-MAD, 64 runs (163 atoms): 2,232 to 5,127 s each on 4 vCPUs (AMD EPYC, Intel Xeon).", "r²SCAN relaxation, 123 runs (163 atoms): 96 to 1,731 s each on 16 vCPUs (AMD EPYC, Intel Xeon).", "HSE06 single point, 3 runs (163 atoms): 412 to 767 s each on 16 vCPUs (AMD EPYC, Intel Xeon)."]}